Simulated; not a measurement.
{"formula": "Mg2CoRuGe2", "space_group": "Ibam", "property": "electric field gradients and quadrupole couplings", "method": {"name": "r²SCAN", "program": "dft", "known_error": "In our tests on 74 crystals, none a known magnet or with a U, 83 quadrupole couplings lay typically 10% from the measured ones, but small ones can be far off, and in four salts with nearly degenerate d orbitals Fe's Mössbauer splittings were mostly 1.6 to 3 times too large."}, "notes": ["The gradients are for atoms at rest. Vzz is the tensor's principal value of largest size. A coupling is the size of eQVzz/h, for the isotope's tabulated quadrupole moment Q (Stone, IAEA, INDC(NDS)-0833, 2021).", "The gradients are those of the magnetic state, whose order, uneven filling of the orbitals or slight distortion can give a site a gradient or an asymmetry that the structure's symmetry forbids. Where it makes a site's atoms differ, the largest is given. An NQR line leaves out the hyperfine field of that order, which would split it.", "The remaining notes are on the crystal's structure and ground state.", "r²SCAN puts the magnetic metals Cr, Fe and Co too low in energy beside many of their compounds, so one that has been made can seem unstable, most of all where that element is among its competing phases.", "r²SCAN can give a metal moments that are too large, or that the real one lacks, and can choose the wrong order."], "caution": "Some of these results are doubtful; see the notes after them.", "structure": {"cell": {"a": 5.678, "b": 11.891, "c": 5.821}, "sites": [["Mg", "8j", 0.2489, 0.1569, 0], ["Co", "4a", 0, 0, 0.25], ["Ru", "4b", 0.5, 0, 0.25], ["Ge", "8j", 0.2403, 0.8892, 0]], "relaxed_in": "r²SCAN", "starting_structure": "a calculated one from the Alexandria database"}, "values": {"sites": {"Mg": {"Vzz_1e21_V_per_m2": -1.13, "asymmetry": 0.14, "isotope": "25Mg", "quadrupole_coupling_size_MHz": 5.46, "highest_NQR_line_MHz": 1.63}, "Co": {"Vzz_1e21_V_per_m2": 2.42, "asymmetry": 0.09, "Vzz_axis": "along c", "isotope": "59Co", "quadrupole_coupling_size_MHz": 24.6, "highest_NQR_line_MHz": 5.27}, "Ru": {"Vzz_1e21_V_per_m2": 7.52, "asymmetry": 0.78, "isotope": "101Ru", "quadrupole_coupling_size_MHz": 83.7, "highest_NQR_line_MHz": 23.0}, "Ge": {"Vzz_1e21_V_per_m2": -3.07, "asymmetry": 0.58, "isotope": "73Ge", "quadrupole_coupling_size_MHz": 14.6, "highest_NQR_line_MHz": 2.36}}}, "ground_state": {"method": "r²SCAN", "program": "dft", "energy_above_hull_meV_per_atom": 2, "magnetic_order": "antiferromagnetic"}, "notes_on_the_results": {"notes": ["By Löwdin's projections, Co's d orbitals hold 8.09 electrons, and dxy + dx²−y² − (dxz + dyz)/2 − dz² is +0.10, with z along the axis of Vzz. These counts move charge from anions to cations, so they compare only between sites with like neighbours, and to about 0.03 electron. A positive imbalance makes Vzz more positive, but uneven p orbitals, which aren't counted, often outweigh it.", "At Mg, Ru and Ge, a coarser mesh of k-points may change the gradient by up to a quarter, or by 0.04 × 10²¹ V/m² where it is small."]}, "run_times": {"this_property": ["r²SCAN single point with electric field gradients, 2 runs (24 atoms, spin-polarised): 66 s (240 k-points) and 3.8 min (480 k-points) on 16 vCPUs (AMD EPYC).", "r²SCAN single point (24 atoms, 288 k-points, spin-polarised): 3.1 min on 16 vCPUs (AMD EPYC).", "Together these used 2.1 vCPU-hours."]}}